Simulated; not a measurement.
{"formula": "Y4Fe2Ga5", "space_group": "P2/m", "property": "magnetic ground state among collinear orders", "method": {"name": "r²SCAN", "program": "dft", "known_error": "On metals of V to Ni other than oxides and halides in our tests, it told rightly whether a magnet has a net moment or is an antiferromagnet in 82 of 96, made strong magnets' net moments 14% too large on average, and gave moments to 13 of 22 that have no magnetic order. Its competing phases and elements may have used any of our builds. Put on one zero, their energies agreed within 0.13 meV per atom in nine of ten, but about one magnetic run in fifty ended in another state."}, "notes": ["The moments are spins alone, and a site's is that within a sphere whose radius is about 0.4 of its atom's shortest bond.", "A label such as Y1 counts that element's sites, in the structure's order.", "r²SCAN puts the magnetic metals Cr, Fe and Co too low in energy beside many of their compounds, so one that has been made can seem unstable, most of all where that element is among its competing phases.", "Plain r²SCAN's moments in the antiferromagnetic metals that we tested were about right where the measured ones are large, but 1 to 2 μB too high where those are about 2 μB or less. Plain r²SCAN also gives moments, small or large, to many metals that have no magnetic order."], "caution": "Some of these results are doubtful; see the notes after them.", "structure": {"cell": {"a": 6.839, "b": 4.286, "c": 7.958, "beta": 87.96}, "sites": [["Y", "2m", 0.2396, 0, 0.6229], ["Y", "2m", 0.2833, 0, 0.1458], ["Fe", "2n", 0.4457, 0.5, 0.3758], ["Ga", "1b", 0, 0.5, 0], ["Ga", "2n", 0.092, 0.5, 0.3608], ["Ga", "2n", 0.3655, 0.5, 0.8844]], "relaxed_in": "r²SCAN", "starting_structure": "a guess, made by putting other elements into a known structure and scaling its cell"}, "values": {"magnetic_order": "antiferromagnetic", "kind_of_order_is_decided_in_this_method": true, "net_moment_μB_per_formula_unit": 0.0, "site_moments_μB": {"Y1": [0.14, -0.14], "Y2": [0.05, -0.05], "Fe": [2.45, -2.45]}, "list_of_orders": [{"order": "the ground state's order (spins opposed in none of the Fe–Fe pairs at 2.12 Å, none at 4.26 Å, all at 6.00 Å and all at 6.38 Å)", "energy_meV_per_magnetic_atom": -48}, {"order": "spins opposed in none of the Fe–Fe pairs at 2.12 Å, none at 4.26 Å, none at 6.00 Å and all at 6.38 Å", "energy_meV_per_magnetic_atom": -28}, {"order": "spins opposed in none of the Fe–Fe pairs at 2.12 Å, all at 4.26 Å, all at 6.00 Å and all at 6.38 Å", "energy_meV_per_magnetic_atom": -17.1}, {"order": "spins opposed in none of the Fe–Fe pairs at 2.12 Å, none at 4.26 Å, all at 6.00 Å and none at 6.38 Å", "energy_meV_per_magnetic_atom": -8.3}, {"order": "parallel spins", "energy_meV_per_magnetic_atom": 0}, {"order": "spins opposed in all of the Fe–Fe pairs at 2.12 Å, none at 4.26 Å, all at 6.00 Å and all at 6.38 Å", "energy_meV_per_magnetic_atom": 90}]}, "ground_state": {"method": "r²SCAN", "program": "dft", "energy_above_hull_meV_per_atom": 237}, "notes_on_the_results": {"notes": ["By their coarse meshes of k-points, the list's energies can be several meV off.", "The crystal's relaxation moved far from the starting structure.", "Spins are parallel out to 4.79 Å, and opposed in all of the Fe–Fe pairs at 6.00 Å and in all at 6.34 Å. The spins form (101) layers 1.9 to 3.4 Å apart, two up and two down.", "This is the lowest state found from 17 collinear starts. The list's distances and energies, per Fe, are from rougher runs with fewer k-points, on the structure relaxed from parallel spins. With the two compared states relaxed and with the full k-points, this state lies 53 meV per Fe below parallel spins. The list leaves out further states, from +4.0 up."]}}